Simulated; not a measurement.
{"formula": "Mg2Cd2TeSe3", "space_group": "C2", "property": "infrared spectrum", "method": {"name": "r²SCAN+rVV10, from the harmonic vibrations at Γ and the Born charges, with the response to a field in r²SCAN", "program": "dft", "known_error": "In our tests of r²SCAN on 200 measured infrared and Raman lines of 41 crystals, half of the frequencies were within 1.6% and nine in ten within 7%, soft ones worst, but no intensity was compared with a measurement."}, "notes": ["By symmetry, the optical modes are 10A + 11B, seen in both Raman and infrared spectra.", "Only a few kinds of bond are examined in naming a mode's motion, so it may also stretch others.", "The lines are at their harmonic, transverse frequencies. Stability away from Γ wasn't calculated. Intensities are areas, averaged over directions and for a mole of the formula as it's written. A relative one has the largest as 100. Brackets give the direction of the field that is absorbed. Only the main shares of the kinetic energy are given.", "The values leave out spin–orbit coupling.", "The remaining notes are on the crystal's structure and ground state.", "The gap in r²SCAN+rVV10 is typically 20 to 30% too narrow, by our tests.", "With spin–orbit coupling a gap in r²SCAN+rVV10 is usually too narrow, so it needn't be nearer the real one than the gap without."], "caution": "Some of these results are doubtful; see the notes after them.", "values": {"infrared_active_lines": 21, "strongest_line_cm-1": 284, "its_intensity_km_per_mol": 340, "total_intensity_km_per_mol": 1714, "highest_polar_longitudinal_frequency_cm-1": 313, "lines": [{"frequency_cm-1": 48, "symmetry": "A (∥ b)", "relative_intensity": 0, "raman_active": true, "kinetic_energy": "Cd 60%, Se 21%, Te 16%"}, {"frequency_cm-1": 48, "symmetry": "B (⊥ b)", "relative_intensity": 0, "raman_active": true, "kinetic_energy": "Cd 57%, Se 24%"}, {"frequency_cm-1": 63, "symmetry": "A (∥ b)", "relative_intensity": 0, "raman_active": true, "kinetic_energy": "Cd 59%, Se 26%"}, {"frequency_cm-1": 65, "symmetry": "B (⊥ b)", "relative_intensity": 3, "raman_active": true, "kinetic_energy": "Cd 35%, Te 26%, Se 26%"}, {"frequency_cm-1": 81, "symmetry": "B (⊥ b)", "relative_intensity": 2, "raman_active": true, "kinetic_energy": "Se 39%, Te 30%, Cd 16%"}, {"frequency_cm-1": 83, "symmetry": "A (∥ b)", "relative_intensity": 2, "raman_active": true, "kinetic_energy": "Se 64%, Mg 19%, Cd 17%"}, {"frequency_cm-1": 144, "symmetry": "A (∥ b)", "relative_intensity": 10, "raman_active": true, "kinetic_energy": "Te 47%, Cd 42%"}, {"frequency_cm-1": 147, "symmetry": "B (⊥ b)", "relative_intensity": 18, "raman_active": true, "kinetic_energy": "Te 52%, Cd 28%, Se 19%"}, {"frequency_cm-1": 153, "symmetry": "B (⊥ b)", "relative_intensity": 20, "raman_active": true, "kinetic_energy": "Se 52%, Cd 38%", "motion": "stretches Cd–Se"}, {"frequency_cm-1": 159, "symmetry": "A (∥ b)", "relative_intensity": 16, "raman_active": true, "kinetic_energy": "Se 76%, Cd 22%", "motion": "stretches Cd–Se"}, {"frequency_cm-1": 160, "symmetry": "B (⊥ b)", "relative_intensity": 1, "raman_active": true, "kinetic_energy": "Se 68%, Te 16%"}, {"frequency_cm-1": 167, "symmetry": "B (⊥ b)", "relative_intensity": 22, "raman_active": true, "kinetic_energy": "Se 82%", "motion": "stretches Cd–Se"}, {"frequency_cm-1": 170, "symmetry": "A (∥ b)", "relative_intensity": 13, "raman_active": true, "kinetic_energy": "Se 64%, Cd 32%", "motion": "stretches Cd–Se"}, {"frequency_cm-1": 173, "symmetry": "A (∥ b)", "relative_intensity": 5, "raman_active": true, "kinetic_energy": "Se 65%, Cd 33%", "motion": "stretches Cd–Se"}, {"frequency_cm-1": 178, "symmetry": "B (⊥ b)", "relative_intensity": 35, "raman_active": true, "kinetic_energy": "Se 72%, Cd 27%", "motion": "stretches Cd–Se"}, {"frequency_cm-1": 255, "symmetry": "B (⊥ b)", "relative_intensity": 51, "raman_active": true, "kinetic_energy": "Mg 81%"}, {"frequency_cm-1": 259, "symmetry": "A (∥ b)", "relative_intensity": 40, "raman_active": true, "kinetic_energy": "Mg 91%"}, {"frequency_cm-1": 273, "symmetry": "A (∥ b)", "relative_intensity": 68, "raman_active": true, "kinetic_energy": "Mg 77%, Se 23%", "motion": "stretches Mg–Se"}, {"frequency_cm-1": 274, "symmetry": "B (⊥ b)", "relative_intensity": 82, "raman_active": true, "kinetic_energy": "Mg 88%", "motion": "stretches Mg–Se"}, {"frequency_cm-1": 284, "symmetry": "B (⊥ b)", "relative_intensity": 100, "raman_active": true, "kinetic_energy": "Mg 76%, Se 24%", "motion": "stretches Mg–Se"}, {"frequency_cm-1": 291, "symmetry": "A (∥ b)", "relative_intensity": 16, "raman_active": true, "kinetic_energy": "Mg 90%", "motion": "stretches Mg–Se"}]}, "structure": {"cell": {"a": 13.672, "b": 6.128, "c": 6.129, "beta": 116.44}, "sites": [["Mg", "4c", 0.132, 0, 0.3975], ["Cd", "4c", 0.128, 0.4753, 0.8691], ["Te", "2a", 0, 0.7496, 0], ["Se", "2b", 0, 0.2245, 0.5], ["Se", "4c", 0.25, 0.2359, 0.2595]], "relaxed_in": "r²SCAN+rVV10", "starting_structure": "a calculated one from the Open Quantum Materials Database"}, "ground_state": {"method": "r²SCAN+rVV10", "program": "dft", "energy_above_hull_meV_per_atom": 49, "magnetic_order": "none"}, "notes_on_the_results": {"notes": ["The second strongest line, at 274 cm⁻¹, is 82% as strong as the strongest, so a small error could make them change places.", "The Born charges, as means over directions and each element's atoms, are 1.92 for Mg, 2.16 for Cd, −1.80 for Te and −2.12 for Se."]}, "run_times": {"this_property": ["r²SCAN+rVV10 finite-difference Γ-point phonons with their ground state (8 atoms, 72 k-points): 73 s on 16 vCPUs (AMD EPYC).", "r²SCAN DFPT permittivity and Born charges with their ground state (8 atoms, 72 k-points, 7×7×7 k-mesh for the density and further k-points of its own for the field's response): 96 s on 16 vCPUs (Intel Xeon).", "Together these used 45 vCPU-minutes."]}}